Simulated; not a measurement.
{"formula": "Ag2CdSnS4", "space_group": "Pc", "property": "second-order optical susceptibility", "method": {"name": "r²SCAN perturbation theory to third order, for the electrons at low frequency with the ions held, on the structure from r²SCAN+rVV10", "program": "The DFT code, with our own scripts for the figures over directions", "known_error": "In our tests on CdTe, ZnGeP₂, GaAs and ZnO, whose gaps in r²SCAN are under 1.5 eV, the largest entries were 1.2, 1.2, 1.35 and 3.2 times those measured with infrared light (ZnO's by Zu et al., arXiv:2304.14532), and a smaller entry was far rougher."}, "notes": ["The response has local fields but no excitons, and keeps r²SCAN's own gap, which is about 0.9 eV on its k-mesh, though a mesh can miss the band edges.", "d is half of χ⁽²⁾, in Voigt's notation with x along a, y along b and z normal to both. Symmetry, and Kleinman's at low frequency, gives the entries that aren't listed, and all change sign in the inverted crystal.", "A powder's d is Kurtz and Perry's root mean square over orientations, which ignores phase matching. The largest d is a size, without its sign.", "Miller's ratio is the powder's d over the cube of the mean linear susceptibility.", "Where a cation has a lone pair, as Pb, Bi and Sn can, r²SCAN can greatly overstate the polar distortion, as it did in PbTiO₃ and Sn₂P₂S₆.", "The values leave out spin–orbit coupling.", "The remaining notes are on the crystal's structure and ground state.", "r²SCAN+rVV10 puts Cu's and Ag's filled d levels too high, so such a compound's gap is typically 0.6 to 1.1 eV too narrow, and can close."], "values": {"powder_d_pm_per_V": 14.3, "largest_d_with_pump_and_harmonic_polarised_alike_pm_per_V": 29.8, "light_polarised_for_that_d": "at θ = 76° from z and φ = 0° from x", "d_pm_per_V": {"d11": 26.0, "d31": 10.2, "d32": -10.0, "d12": -9.15, "d13": -5.28, "d33": 3.72}, "refractive_indices_for_light_polarised": {"along b": 2.554, "along z": 2.558, "along a": 2.595}, "miller_ratio_pm_per_V": 0.081}, "structure": {"cell": {"a": 6.73, "b": 7.037, "c": 10.608, "beta": 129.5}, "sites": [["Ag", "2a", 0, 0.1566, 0], ["Ag", "2a", 0.2629, 0.3293, 0.7515], ["Cd", "2a", 0.7474, 0.324, 0.2448], ["Sn", "2a", 0.4981, 0.1742, 0.4981], ["S", "2a", 0.1353, 0.3306, 0.2552], ["S", "2a", 0.3736, 0.1474, 0.9961], ["S", "2a", 0.6271, 0.3324, 0.7421], ["S", "2a", 0.8579, 0.1781, 0.5]], "relaxed_in": "r²SCAN+rVV10", "starting_structure": "a calculated one from the Open Quantum Materials Database"}, "ground_state": {"method": "r²SCAN+rVV10", "program": "dft", "energy_above_hull_meV_per_atom": 6, "magnetic_order": "none"}, "run_times": {"this_property": ["r²SCAN DFPT Raman tensors and χ⁽²⁾ with their ground state (16 atoms, 48 k-points, 480-point k-mesh for the density and further k-points of its own for the field's response): 89 min on 16 vCPUs (Intel Xeon)."]}}